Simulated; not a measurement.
{"conductor": "RhAl (CsCl type)", "space_group": "Pm-3m (221)", "shape": "a free-standing (110) film", "atoms_in_the_bare_cut's_repeat": "Al19Rh19", "nominal_thickness_nm_at_r²SCAN's_lattice": 4.0, "series": ["The (110) films of RhAl (CsCl type)"], "about": "The ballistic conductance counts the channels that are open along the current, with the atoms at rest. It's the most that this perfect periodic structure could pass, with ideal contacts, and isn't a resistivity: a real line conducts far less once it's longer than a mean free path, and roughness can scatter its surface's states most.", "method": "Plane-wave PAW DFT in VASP, in r²SCAN, PBEsol, RPBE and PBEsol+SOC, at 450 eV, with the datasets Al and Rh_pv, about 15 Å of vacuum and no dipole correction. The structure is r²SCAN's, and in PBEsol and RPBE it's scaled evenly to that method's own bulk volume, without being relaxed again. PBEsol+SOC adds spin–orbit coupling to PBEsol's converged potential, without further self-consistency. The self-consistent run, which gives the work function, has a Gaussian smearing of 0.06 eV, and k-points that span 60 Å or more. In its fixed potential we took the bands and their slopes at 176 k-points in r²SCAN. Our own script then continued each level linearly across its cell of that mesh, found the chemical potential at 300 K, and averaged the number of open channels over the electrons' energies. The bulk's values are calculated likewise, along the same direction. The nominal thickness is that of a layer that holds the conductor's atoms at the bulk's mean volume for an atom. The excess energy is at 0 K, over as much of the bulk crystal as its atoms make. 1 fΩ m² is 10⁻¹⁵ Ω m², and one quantum is 77.5 µS.", "structure_found_by": "It's a flat cut through the crystal. It keeps r²SCAN's bulk lattice along its plane, in the shortest repeat. PBEsol relaxed all its atoms, both as cut and from a shaken start with no symmetry. The shaken one ended no lower, to within 11 meV, so r²SCAN then relaxed the other. Longer repeats and other packings weren't searched, so it needn't be the lowest form, and a real film might reconstruct or break up. r²SCAN's relaxation has 0.1 eV of smearing, and k-points that span 40 Å or more. With those it also tried a start with parallel moments and one with mixed signs. No moment of 0.1 μB stayed that lowers the cell by 3 meV, so the final runs start with no spin.", "tests": "Our sums gave free electrons' exact conductance within 1% in one, two and three dimensions, but they can miscount at a node or a small gap, usually upwards, unless the mesh there is very fine. Several metals' bulk conductances are within about 1% of those that a second code, our DFT code, gave by another method, and CoSi's and CuAl2's within 3%. A finer mesh moved most tested bulks' by at most about 1%. In seven films, of Cu, Ru, Mo, NiAl, MoP, CoSi and NbAs, a cutoff of 600 eV, 5 Å more vacuum, denser k-points or a finer mesh for the bands moved r²SCAN's conductance by at most 1.1%, its excess energy by 0.4% and its work function by 0.03 eV (0.7%). ", "lab_check": "The conductance hasn't been checked against measurements. The work functions missed our check, on 24 clean faces of ten elements, in films of 1.5 nm or more, against Derry, Kern and Worth's recommended values (as arXiv:1902.07811 quotes them). On average r²SCAN's were 0.28 eV (5.9%) off, PBEsol's 0.20 eV (4.2%) and RPBE's 0.41 eV (8.7%), mostly too low, where our mark was 5%. Their changes between faces were 38 to 43% off, against a mark of 35%, though about 89% had the right sign.", "results": {"r²SCAN": {"ballistic_conductance_along": {"[001]": {"in_quanta_of_2e2_over_h_per_nm_of_width": 24.5, "per_area_of_the_cross_section_per_fOhm_m2": 0.474, "the_bulk's_per_fOhm_m2": 0.469, "over_the_bulk's": 1.01, "quanta_with_the_chemical_potential_shifted_by_eV": {"-0.2": 21.9, "-0.1": 23.5, "+0.1": 26.3, "+0.2": 29.6}, "conductivity_over_the_bulk's_if_all_states_had_one_lifetime": 0.875}, "[1-10]": {"in_quanta_of_2e2_over_h_per_nm_of_width": 18.5, "per_area_of_the_cross_section_per_fOhm_m2": 0.359, "the_bulk's_per_fOhm_m2": 0.412, "over_the_bulk's": 0.872, "quanta_with_the_chemical_potential_shifted_by_eV": {"-0.2": 17.9, "-0.1": 17.9, "+0.1": 20.2, "+0.2": 22.9}, "conductivity_over_the_bulk's_if_all_states_had_one_lifetime": 0.747}}, "density_of_states_at_the_chemical_potential_per_eV_and_atom_of_the_conductor": 0.236, "the_bulk's_density_of_states": 0.217, "work_function_eV": 4.94, "excess_energy_eV_per_atom": 0.081, "excess_energy_per_nominal_surface_J_m2": 1.96}, "PBEsol": {"lengths_scaled_by": 0.9982, "ballistic_conductance_along": {"[001]": {"in_quanta_of_2e2_over_h_per_nm_of_width": 25.0, "per_area_of_the_cross_section_per_fOhm_m2": 0.486, "the_bulk's_per_fOhm_m2": 0.482, "over_the_bulk's": 1.01, "quanta_with_the_chemical_potential_shifted_by_eV": {"-0.2": 22.6, "-0.1": 24.0, "+0.1": 26.7, "+0.2": 30.7}, "conductivity_over_the_bulk's_if_all_states_had_one_lifetime": 0.871}, "[1-10]": {"in_quanta_of_2e2_over_h_per_nm_of_width": 18.9, "per_area_of_the_cross_section_per_fOhm_m2": 0.368, "the_bulk's_per_fOhm_m2": 0.423, "over_the_bulk's": 0.869, "quanta_with_the_chemical_potential_shifted_by_eV": {"-0.2": 18.0, "-0.1": 18.1, "+0.1": 21.0, "+0.2": 24.7}, "conductivity_over_the_bulk's_if_all_states_had_one_lifetime": 0.739}}, "density_of_states_at_the_chemical_potential_per_eV_and_atom_of_the_conductor": 0.252, "the_bulk's_density_of_states": 0.233, "work_function_eV": 4.98, "excess_energy_eV_per_atom": 0.083, "excess_energy_per_nominal_surface_J_m2": 2.01}, "RPBE": {"lengths_scaled_by": 1.0138, "ballistic_conductance_along": {"[001]": {"in_quanta_of_2e2_over_h_per_nm_of_width": 25.5, "per_area_of_the_cross_section_per_fOhm_m2": 0.487, "the_bulk's_per_fOhm_m2": 0.479, "over_the_bulk's": 1.02, "quanta_with_the_chemical_potential_shifted_by_eV": {"-0.2": 21.8, "-0.1": 23.8, "+0.1": 27.6, "+0.2": 32.4}, "conductivity_over_the_bulk's_if_all_states_had_one_lifetime": 0.88}, "[1-10]": {"in_quanta_of_2e2_over_h_per_nm_of_width": 19.1, "per_area_of_the_cross_section_per_fOhm_m2": 0.364, "the_bulk's_per_fOhm_m2": 0.42, "over_the_bulk's": 0.869, "quanta_with_the_chemical_potential_shifted_by_eV": {"-0.2": 17.9, "-0.1": 18.2, "+0.1": 21.1, "+0.2": 25.5}, "conductivity_over_the_bulk's_if_all_states_had_one_lifetime": 0.749}}, "density_of_states_at_the_chemical_potential_per_eV_and_atom_of_the_conductor": 0.275, "the_bulk's_density_of_states": 0.254, "work_function_eV": 4.75, "excess_energy_eV_per_atom": 0.068, "excess_energy_per_nominal_surface_J_m2": 1.6}, "PBEsol+SOC": {"lengths_scaled_by": 0.9982, "ballistic_conductance_along": {"[001]": {"in_quanta_of_2e2_over_h_per_nm_of_width": 24.9, "per_area_of_the_cross_section_per_fOhm_m2": 0.483, "the_bulk's_per_fOhm_m2": 0.478, "over_the_bulk's": 1.01, "quanta_with_the_chemical_potential_shifted_by_eV": {"-0.2": 22.2, "-0.1": 23.6, "+0.1": 26.4, "+0.2": 30.3}, "conductivity_over_the_bulk's_if_all_states_had_one_lifetime": 0.866}, "[1-10]": {"in_quanta_of_2e2_over_h_per_nm_of_width": 18.7, "per_area_of_the_cross_section_per_fOhm_m2": 0.363, "the_bulk's_per_fOhm_m2": 0.422, "over_the_bulk's": 0.861, "quanta_with_the_chemical_potential_shifted_by_eV": {"-0.2": 17.8, "-0.1": 17.9, "+0.1": 20.5, "+0.2": 23.9}, "conductivity_over_the_bulk's_if_all_states_had_one_lifetime": 0.725}}, "density_of_states_at_the_chemical_potential_per_eV_and_atom_of_the_conductor": 0.255, "the_bulk's_density_of_states": 0.234}}, "agreement_on_the_conductance_per_area": {"[001]": {"range_across_methods_as_percent_of_their_mean": 3, "it_is": "within 3% of the bulk's in at least one method"}, "[1-10]": {"range_across_methods_as_percent_of_their_mean": 2, "it_is": "below the bulk's in every method"}}, "inside_the_film": {"about": "In r²SCAN. The shares of the conductance along [001] weigh each state by its projections on the atoms' spheres, which favour d orbitals.", "layers": 19, "spacings_of_the_top_layers_in_the_bulk_and_here_A": [[2.105, 2.109], [2.105, 2.1], [2.105, 2.103]], "percent_of_the_conductance_by_layer_from_the_top": [["AlRh", 9.2], ["AlRh", 5.8], ["AlRh", 4.7], ["AlRh", 4.4], ["AlRh", 4.5], ["AlRh", 4.6], ["AlRh", 4.8], ["AlRh", 4.9], ["AlRh", 4.8], ["AlRh", 4.8], ["AlRh", 4.8], ["AlRh", 4.9], ["AlRh", 4.8], ["AlRh", 4.6], ["AlRh", 4.5], ["AlRh", 4.4], ["AlRh", 4.7], ["AlRh", 5.8], ["AlRh", 9.2]], "surface_states": {"about": "States with over three quarters of their weight within 5 Å of the outermost atoms. We haven't tested which of them are topological.", "percent_of_the_conductance": 15, "percent_of_the_atoms_that_lie_there": 32}}, "structure_in_r²SCAN": {"repeat_A": [[2.9774, 0.0, 0.0], [0.0, 4.2107, 0.0]], "currents'_directions": {"[001]": [1.0, 0.0, 0.0], "[1-10]": [0.0, 1.0, 0.0]}, "atoms_A": [["Al", 1.489, 2.105, 7.419], ["Rh", 0.0, 0.0, 7.596], ["Al", 1.489, 0.0, 9.577], ["Rh", 0.0, 2.105, 9.657], ["Al", 1.489, 2.105, 11.703], ["Rh", 0.0, 0.0, 11.732], ["Al", 1.489, 0.0, 13.81], ["Rh", 0.0, 2.105, 13.83], ["Al", 1.489, 2.105, 15.92], ["Rh", 0.0, 0.0, 15.926], ["Al", 1.489, 0.0, 18.026], ["Rh", 0.0, 2.105, 18.028], ["Al", 1.489, 2.105, 20.131], ["Rh", 0.0, 0.0, 20.134], ["Al", 1.489, 0.0, 22.237], ["Rh", 0.0, 2.105, 22.239], ["Al", 1.489, 2.105, 24.344], ["Rh", 0.0, 0.0, 24.344], ["Al", 1.489, 0.0, 26.45], ["Rh", 0.0, 2.105, 26.45], ["Al", 1.489, 2.105, 28.556], ["Rh", 0.0, 0.0, 28.556], ["Al", 1.489, 0.0, 30.663], ["Rh", 0.0, 2.105, 30.661], ["Al", 1.489, 2.105, 32.769], ["Rh", 0.0, 0.0, 32.766], ["Al", 1.489, 0.0, 34.874], ["Rh", 0.0, 2.105, 34.872], ["Al", 1.489, 2.105, 36.98], ["Rh", 0.0, 0.0, 36.974], ["Al", 1.489, 0.0, 39.09], ["Rh", 0.0, 2.105, 39.07], ["Al", 1.489, 2.105, 41.197], ["Rh", 0.0, 0.0, 41.168], ["Al", 1.489, 0.0, 43.323], ["Rh", 0.0, 2.105, 43.243], ["Al", 1.489, 2.105, 45.481], ["Rh", 0.0, 0.0, 45.304]]}, "run_times": ["r²SCAN relaxation of a bulk crystal, in VASP, 2 runs (2 atoms): 19 to 41 s each on 16 vCPUs (AMD EPYC, Intel Xeon).", "r²SCAN bands of a bulk crystal, in VASP (2 atoms): 330 s on 16 vCPUs (AMD EPYC).", "PBEsol relaxation of a bulk crystal, in VASP, 2 runs (2 atoms): 8 to 13 s each on 16 vCPUs (AMD EPYC).", "PBEsol bands of a bulk crystal, in VASP (2 atoms): 99 s on 16 vCPUs (AMD EPYC).", "RPBE relaxation of a bulk crystal, in VASP, 2 runs (2 atoms): 7 to 17 s each on 16 vCPUs (Intel Xeon).", "RPBE bands of a bulk crystal, in VASP (2 atoms): 109 s on 16 vCPUs (AMD EPYC).", "PBEsol bands with spin–orbit coupling of a bulk crystal, in VASP (2 atoms): 433 s on 16 vCPUs (AMD EPYC).", "PBEsol relaxation of a film, in VASP, 2 runs (38 atoms): 1,226 to 2,757 s each on 32 vCPUs (AMD EPYC, Intel Xeon).", "r²SCAN relaxation of a film, in VASP (38 atoms): 1,347 s on 32 vCPUs (AMD EPYC).", "r²SCAN single point of a film, in VASP, 2 runs (38 atoms): 2,755 to 11,445 s each on 32 vCPUs (AMD EPYC).", "r²SCAN bands of a film, in VASP (38 atoms): 6,900 s on 32 vCPUs (Intel Xeon).", "r²SCAN single point of a bulk crystal, in VASP (2 atoms): 133 s on 16 vCPUs (Intel Xeon).", "PBEsol bands of a film, in VASP (38 atoms): 5,308 s on 32 vCPUs (AMD EPYC).", "PBEsol single point of a bulk crystal, in VASP (2 atoms): 116 s on 16 vCPUs (Intel Xeon).", "RPBE bands of a film, in VASP (38 atoms): 4,565 s on 32 vCPUs (AMD EPYC).", "RPBE single point of a bulk crystal, in VASP (2 atoms): 53 s on 16 vCPUs (Intel Xeon).", "PBEsol bands with spin–orbit coupling of a film, in VASP (38 atoms): 19,398 s on 32 vCPUs (AMD EPYC)."]}